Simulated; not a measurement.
{"formula": "As2O5", "space_group": "P2_12_12_1", "property": "point defect", "of": {"defect": "C on O's site", "site": ["O", "4a", 0.2109, 0.2233, 0.2525]}, "method": {"name": "r²SCAN supercell at one k-point, searched from several starting structures in PBEsol, corrected for its size, and set against HSE06's band edges", "program": "VASP 6.6.1, with our DFT code for the band edges and the permittivity, and pydefect 0.10.1 for the correction", "known_error": "Twenty-four acceptors' levels were 0.26 eV from measured ones on average, and mostly too deep; formation energies were 0.5 eV off for Schottky and Frenkel pairs, nearly all in halides, and a like calculation of neutral oxygen vacancies was 0.8 eV off."}, "notes": ["The remaining notes are on the crystal's structure and ground state.", "The gap in r²SCAN is typically 20 to 30% too narrow, by our tests."], "caution": "Some of these results are doubtful; see the notes after them.", "structure": {"cell": {"a": 4.643, "b": 8.49, "c": 8.692}, "sites": [["As", "4a", 0.1156, 0.0326, 0.284], ["As", "4a", 0.1221, 0.6528, 0.902], ["O", "4a", 0.0492, 0.0049, 0.4748], ["O", "4a", 0.0965, 0.3161, 0.5408], ["O", "4a", 0.1392, 0.1088, 0.7538], ["O", "4a", 0.1755, 0.52, 0.3306], ["O", "4a", 0.2109, 0.2233, 0.2525]], "relaxed_in": "r²SCAN", "starting_structure": "a measured one from the Crystallography Open Database"}, "values": {"host_band_gap_eV": 3.77, "stable_charges": [0, -2], "further_charges_may_be_stable": true, "transition_levels": [{"charges": "0/-2", "above_valence_band_eV": 3.13, "below_conduction_band_eV": 0.64}], "formation_energy_with_fermi_level_at_valence_band_top_eV": {"0": 4.71, "-1": 8.0, "-2": 10.96}, "formation_energy_with_fermi_level_in_mid_gap_eV": 4.71, "growth_for_these_energies": {"chemical_potentials_from_elements_at_0_K_eV": {"C": -2.03, "O": -1.03}, "in_equilibrium_with": ["solid AsO₂ from the Materials Project", "solid CO₂ from the Materials Project"]}, "capture_of_a_carrier": {"charge_before": -2, "captures": "hole", "zero_phonon_line_eV": 2.96, "relaxation_energy_eV": 0.82, "mean_phonon_energy_meV": 62, "huang_rhys_factor": 13.3, "classical_barrier_to_nonradiative_capture_eV": 1.39, "emission_peak_if_radiative_eV": 2.13, "emission_width_at_300_K_eV": 0.58}}, "ground_state": {"method": "r²SCAN", "program": "our DFT code", "energy_above_hull_meV_per_atom": 0, "magnetic_order": "none"}, "notes_on_the_results": {"notes": ["Charges from 0 to −2 were calculated, in a supercell of 84 atoms whose images lie 9.7 Å apart. There, at one mean-value k-point, away from Γ, VASP relaxed twelve defect structures with PBEsol, and then, with r²SCAN, the best at each charge that the defect held. A relaxation stops, often at its first step in the second functional, once it is predicted to gain under 4 meV more in the first or 8 meV in the second, and that gain is counted. One that runs out of steps may have up to 50 meV left. The size correction (after Kumagai and Oba) uses a static permittivity of 7.9 to 10.5 by axis. Of three sites it is on the one that is lowest at a charge of −2, by 0.09 and 0.43 eV in PBEsol. Its other charges were started only there, and on another site its levels may differ. Of the five sites that O has, only three were calculated.", "Aligned by the mean electrostatic potential, HSE06's valence-band top lies 0.91 eV below r²SCAN's, and its conduction-band bottom 0.38 eV above r²SCAN's, whose gap is 2.48 eV with the supercell's settings. Unless it is said below, a deep level stays put while those edges move, so its depth changes by that edge's shift.", "The level (0/−2) takes more than one electron at once (negative U), and there the charge −1 lies 0.17 eV higher.", "At a charge of −2, it has 1 O at 1.13 Å, where O had 2 As at 1.70 to 1.84 Å (of which 2 As are now 2.78 to 2.81 Å away), and lies 1.6 Å off the site, and one O atom has moved 2.2 Å off its site. At a charge of 0, it has 1 O at 1.18 Å and 1 As at 2.01 Å, where O had 2 As at 1.70 to 1.84 Å (of which 1 As is now 2.05 Å away), and lies 0.5 Å off the site, and one O atom has moved 2.0 Å off its site.", "By these energies the crystal can't form from O₂ at 1000 K and 1 bar (−1.10 eV for O), so the growth that needs the least of that gas is taken, whether or not it is the best.", "At a charge of −2 the defect can capture a hole from the valence-band top, which frees 2.96 eV. The atoms then move, by 3.4 amu^½ Å in mass-weighted distance, and give 0.82 eV to phonons, so the emission peaks at 2.13 eV. Of that relaxation, 0.27 eV is the correction for the cell's size, mostly for the ions' polarisation beyond it. The motion and its forces are only those within the cell. By the forces that set off that motion, the phonons' mean energy is 62 meV, and so the Huang–Rhys factor is 13. That makes the band 0.53 eV wide at half its height in the cold, and 0.58 eV at 300 K. The two states' parabolas cross 1.4 eV up, which is the classical barrier to capture without light. Any error in HSE06's gap passes into these energies. This capture is at the level (−1/−2), 2.96 eV above the valence-band top and 0.81 eV below the conduction-band bottom. That isn't among the levels above, since the state at a charge of −1 misses being stable by 0.17 eV where it comes nearest. In that state, with one unpaired electron and 55% of the atoms' spin on one As and two O, it has 1 O at 1.13 Å, where O had 2 As at 1.70 to 1.84 Å (of which 2 As are now 2.77 to 3.20 Å away), and lies 1.8 Å off the site, and one O atom has moved 2.0 Å off its site. Stiff modes rule the phonons' mean energy, so the Huang–Rhys factor is a lower bound. The hole is taken from its band's edge, though by this method it first traps itself in this crystal, by 0.84 eV, which would lower the zero-phonon line by as much. In our tests in GaN, this method's emission peaks were 0.15 to 0.9 eV too low.", "No run was made at a positive charge, since the search stops where PBEsol shows no level of the defect's own for more holes, so such a state isn't ruled out.", "Only the nearest neighbours are listed, so longer bonds may be left out. HSE06 often makes so wide a gap too narrow, by a few tenths of an eV or, in the widest, by over 2 eV, so levels may lie further from one edge or both than is given, and one just inside the true gap may be missed. The edges' error also passes into the formation energies of charged states, and of those with a shallow or localised carrier."]}, "run_times": {"this_property": ["Our DFT code, r²SCAN single point (28 atoms, 45 k-points): 20 s on 4 vCPUs (Intel Xeon).", "Our DFT code, HSE06 single point (28 atoms, 45 k-points): 86 s on 16 vCPUs (AMD EPYC).", "Our DFT code, r²SCAN single point with band energies (28 atoms, 72 k-points, bands at 4 k-points): 37 s on 4 vCPUs (Intel Xeon).", "Our DFT code, r²SCAN DFPT Γ-point phonons, permittivity and Born charges with their ground state (28 atoms, 54 k-points, further k-points of its own for the field's response): 2.8 min on 16 vCPUs (AMD EPYC).", "pydefect, finite-size charge corrections, 17 runs: 2 to 8 s each on 4 vCPUs (AMD EPYC), summing to 48 s.", "Its runs, timed or not, include those on the perfect crystal, and any on an element, but not those behind its hull of competing phases."]}}